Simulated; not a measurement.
{"formula": "Cs2Nb4O11", "space_group": "Imma", "property": "relaxed structure and formation energy", "method": {"name": "r²SCAN", "program": "dft", "known_error": "On oxides and halides in our tests, it missed measured formation enthalpies by 0.07 eV per atom and volumes by 1% on average. Its competing phases and elements may have used any of our builds. Put on one zero, their energies agreed within 0.13 meV per atom in nine of ten, but about one magnetic run in fifty ended in another state."}, "notes": ["A learned potential took the relaxation's first steps, and DFT finished it. No distortion of lower symmetry was looked for, except any that an order of spins or orbitals brings, so the crystal may be unstable against one.", "The hull is built from a list of measured and predicted phases of these elements, in the same method. Most of those were relaxed by a learned potential and then loosely by DFT, which in a few left the potential's cell as it was.", "In our tests the cohesive energies of 22 transition metals missed by 0.4 eV per atom on average, and a compound carries its elements' errors in proportion.", "A label such as Cs1 counts that element's sites, in the structure's order.", "The formation energy is relative to bcc Cs, bcc Nb and O₂ molecules.", "In a wide-gap oxide of Ti, V, Nb, Ta, Mo or W, the gap in r²SCAN is typically 0 to 15% below the measured edge of absorption, by our tests."], "structure": {"cell": {"a": 7.456, "b": 29.029, "c": 10.566}, "sites": [["Cs", "8h", 0, 0.0576, 0.3756], ["Cs", "8h", 0, 0.1741, 0.6048], ["Nb", "4a", 0, 0, 0], ["Nb", "4e", 0, 0.25, 0.0199], ["Nb", "8g", 0.25, 0.1884, 0.25], ["Nb", "8g", 0.25, 0.5616, 0.25], ["Nb", "8h", 0, 0.1247, 0.9889], ["O", "8h", 0, 0.065, 0.6897], ["O", "8h", 0, 0.0655, 0.0623], ["O", "8h", 0, 0.197, 0.2999], ["O", "8h", 0, 0.198, 0.9221], ["O", "8i", 0.2024, 0.25, 0.126], ["O", "16j", 0.1861, 0.0163, 0.8762], ["O", "16j", 0.1858, 0.1131, 0.8738], ["O", "16j", 0.1889, 0.1497, 0.1174]], "relaxed_in": "r²SCAN", "before_relaxation": {"source": "a calculated one from the Materials Cloud three-dimensional crystals database, as copied in the data set Massive Atomic Diversity", "space_group": "Imma", "cell": {"a": 7.453, "b": 28.934, "c": 10.545}, "sites": [["Cs", "8h", 0, 0.054, 0.3709], ["Cs", "8h", 0, 0.1714, 0.5998], ["Nb", "4a", 0, 0, 0], ["Nb", "4e", 0, 0.25, 0.0206], ["Nb", "8g", 0.25, 0.1887, 0.25], ["Nb", "8g", 0.25, 0.5621, 0.25], ["Nb", "8h", 0, 0.1251, 0.9894], ["O", "8h", 0, 0.0649, 0.6892], ["O", "8h", 0, 0.0656, 0.0623], ["O", "8h", 0, 0.197, 0.3003], ["O", "8h", 0, 0.1979, 0.9225], ["O", "8i", 0.2029, 0.25, 0.1269], ["O", "16j", 0.1858, 0.0162, 0.8759], ["O", "16j", 0.1858, 0.1133, 0.8732], ["O", "16j", 0.1882, 0.1498, 0.1169]]}}, "values": {"formation_energy_eV_per_atom": -2.845, "energy_above_hull_meV_per_atom": 0, "cohesive_energy_eV_per_atom": 6.28, "band_gap_eV": 3.58, "gap_is_direct": false, "least_direct_gap_eV": 3.64, "density_g_per_cm3": 4.72, "volume_Å3_per_atom": 16.82, "magnetic_order": "none", "dimensions_of_bonding": 3, "is_polar": false, "nearest_neighbours_Å": {"Nb–O": 1.83, "Cs–O": 2.94}, "neighbours": {"Cs1": "15 O at 3.17 to 3.89 Å [3 more O at 4.07 to 4.13 Å]", "Cs2": "13 O at 2.94 to 3.97 Å", "Nb1 and Nb4": "6 O at 1.93 to 2.04 Å [NbO₆ octahedron, angles 86 to 94°]", "Nb2": "4 O (2 at 1.83 and 2 at 1.88 Å) [NbO₄ tetrahedron]", "Nb3": "6 O (2 at 1.85, 2 at 1.95 and 2 at 2.25 Å) [NbO₆ octahedron, uneven bonds, angles 74 to 105°]", "Nb5": "6 O at 1.87 to 2.24 Å [NbO₆ octahedron, uneven bonds, angles 83 to 96°]", "O1": "2 Nb at 1.97 Å (142° apart) and 3 Cs (1 at 3.29, 1 at 3.33 and 1 at 3.62 Å)", "O2 and O6": "2 Nb at 1.89 to 2.01 Å (137 to 143° apart) and 3 Cs (1 at 3.17 to 3.32 and 2 at 3.69 to 3.79 Å)", "O3 and O7": "2 Nb at 1.87 to 2.04 Å (136 to 145° apart) and 1 Cs at 2.94 to 3.29 Å", "O4": "2 Nb at 1.83 and 2.24 Å (127° apart) and 3 Cs (1 at 3.42 and 2 at 3.80 Å)", "O5": "3 Nb (1 at 1.88 and 2 at 2.25 Å) and 2 Cs at 3.97 Å", "O8": "2 Nb at 1.85 and 2.09 Å (150° apart) and 2 Cs at 3.38 and 3.54 Å"}, "shortest_distances_of_other_pairs_Å": {"Nb–Nb": 3.55}, "lowest_mixture_of_other_formulas": [{"formula": "CsNb3O8", "space_group": "Cmcm", "share_of_atoms": 0.706, "formation_energy_eV_per_atom": -2.854, "structure_is_by_analogy": true}, {"formula": "CsNbO3", "space_group": "P2_1/c", "share_of_atoms": 0.294, "formation_energy_eV_per_atom": -2.732, "structure_is_from": "the Materials Project"}], "energy_above_that_mixture_meV_per_atom": -26}, "measured": ["Measured on Cs2Nb4O11 (pyrochlore-like): band gap 3.7 eV.", "Measured on Cs2Nb4O11 (orthorhombic antiferroelectric low-temperature phase, Pnna): band gap 3.55 eV (single crystal, 300 K, spectroscopic ellipsometry).", "Measured on Cs2Nb4O11 (Pnn2): density 4.785 g/cm³ (single crystal)."], "notes_on_the_results": {"notes": ["Through their 6 O, Nb1, Nb4 and Nb5 each share corners with 6 Nb (Nb–O–Nb 127 to 150°). Through its 4 O, Nb2 shares corners with 6 Nb (Nb–O–Nb 118 to 127°). Through its 6 O, Nb3 shares an edge with 1 Nb, and corners with 6 Nb (Nb–O–Nb 118 to 150°). That count leaves out Cs.", "Another structure of this formula, one from the Materials Project in space group Pnna, lies 1 meV per atom below the crystal, which counts as a tie, and has nearly the same volume.", "No moments survive from a start with parallel spins.", "The band gap is indirect, from a point near k = (0.5, 0.17, 0) to Γ. The least direct gap lies at Γ. Here k is in the reciprocal axes of the conventional cell."]}, "run_times": {"relaxation_and_ground_state": ["The learned potential PET-MAD, first guess at the structure, which DFT may not use (68 atoms): 20 s on 4 vCPUs (AMD EPYC).", "r²SCAN single point, 2 runs (68 atoms): 18 s (9 k-points, spin-polarised) and 20 s (36 k-points) on 16 vCPUs (AMD EPYC).", "r²SCAN relaxation (68 atoms, 9 k-points, 8 steps): 24 s on 16 vCPUs (AMD EPYC).", "r²SCAN single point with band energies, 2 runs (68 atoms, 9 k-points): 20 s (bands at 11 k-points) and 28 s (bands at 26 k-points) on 16 vCPUs (AMD EPYC).", "Together these used 31 vCPU-minutes."]}}